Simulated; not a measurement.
{"title": "H₂O replacing Br on (*Ge)₃GeBr, on Ge(111), with one Br on each top Ge atom", "sort": "exchange of an end group", "process": "chemical etching, by neutral molecules or atoms in a vacuum, with no ions, light or solvent", "equation": "(*Ge)₃GeBr + H₂O(g) → (*Ge)₃Ge(OH) + HBr(g)", "notation": "A star marks an atom that is bound to the rest of the solid, a dot a dangling bond, and (g) one molecule or atom in the gas.", "surface": "Ge(111), with one Br on each top Ge atom. It was made from the H-ended face, with Br in place of each H.", "molecules": ["H₂O, water"], "series": [{"series": "A molecule breaks one of a surface atom's bonds (the proton's relay: none; the surface: Ge(111), with one Br on each top Ge atom; the site: 1; the bond: to Br; the atom's end groups: Br; the atom's bonds to the solid: 3)", "what_changes": "the etchant", "here": "H₂O"}, {"series": "A molecule breaks one of a surface atom's bonds (the etchant: H₂O; the surface: Ge(111), with one Br on each top Ge atom; the site: 1; the bond: to Br; the atom's end groups: Br; the atom's bonds to the solid: 3)", "what_changes": "the proton's relay", "here": "none"}, {"series": "A molecule breaks one of a surface atom's bonds (the etchant: H₂O; the proton's relay: none; the atom's end groups: Br; the atom's bonds to the solid: 3; the kind of bond: an end group's)", "what_changes": "the surface and its site", "here": "Ge(111), with one Br on each top Ge atom; site 1; (*Ge)₃GeBr; bond to Br"}, {"series": "A molecule breaks one of a surface atom's bonds (the etchant: H₂O; the proton's relay: none; the surface: Ge(111), with one X on each top Ge atom; the site: 1; the bond: to X; the atom's end groups: X; the atom's bonds to the solid: 3)", "what_changes": "the halogen X", "here": "Br"}], "method": {"slab": "The slab was cut from the bulk crystal, with 3 bilayers and an H-capped back. The lowest bilayer and its H are held. For this record DFT relaxed all but the 27 held atoms of the slab's 72 (Ge₅₄H₉Br₉), in a periodic cell of 12.00 by 12.00 Å at 120° (1.25 nm²) that is 27.5 Å high.", "dft": "Plane-wave PAW DFT in our DFT code, with a cutoff of 540 eV (around which the plane waves fade out), a 2×2 mesh of k-points shifted from Γ by 0.5 and 0.5 of a step, Gaussian smearing of 0.01 eV and a dipole correction. Each gas is one molecule in a box, at the same cutoff. Structures were converged on r²SCAN+rVV10's own forces, to 0.03 eV/Å unless a doubt says otherwise, by our optimiser, in which a learned potential only chooses the next point. Each energy is then a single point with a search for lower electronic states, magnetic ones included. The values in HSE06-D3(BJ), rev-vdW-DF2, RPBE and ωB97M-V are such single points on r²SCAN+rVV10's structures, and not those methods' own minima or saddles. RPBE has no dispersion term, so can put a state that dispersion binds, as it does a large adsorbed molecule, far too high. VASP 6.6.1 repeated r²SCAN+rVV10's single points, with its own PAW datasets and a cutoff of 600 eV.", "search": "Paths were searched with the potential PET-MAD (PET-MAD-S 1.6, learned from r²SCAN without spin), with D3(BJ) added. From 1 choice of reacting atoms it relaxed 100 poses with the bonds half made, tried to climb from 6 of them to saddles, and drove the bonds from 10 other starts, and found 16 paths, repeats included. 4 of the lowest paths were then tried in DFT. The record gives one that runs downhill from the gas if there is one, and otherwise the lowest, preferring those without side reactions. Each saddle has a negative curvature in DFT, and was followed down on both sides. A lower path, or another reaction altogether, may exist. Any barrier between the gas and the path's start wasn't searched for in DFT. Beside those counts, a second search from 27 new starts, with another learned potential, offered DFT two further paths. The lowest product was also sought by a second search, from new starts.", "clusters": "A value “on a cluster” is the slab's in ωB97M-V, plus the named method's less ωB97M-V's on H11BrGe4O, which is cut from each structure around the reacting atoms, with H on its 9 cut bonds. A gas is its own cluster. Those runs are our DFT code's, all-electron and scalar-relativistic, with the functionals in x2c-TZVPPall with added diffuse functions, and with no counterpoise correction. CCSD(T) is on restricted Hartree–Fock orbitals, with a frozen core and frozen natural orbitals, in x2c-TZVPPall, and MP2 adds the step to x2c-QZVPPall with diffuse functions, without extrapolating. Whatever the cluster leaves out, such as most of a molecule's binding by dispersion, stays the hybrid's. As a test of the cut, the change from r²SCAN+rVV10 to ωB97M-V in the barrier differs by 0.01 eV between cluster and slab, or 1% of that value.", "zero_point_terms": "They are harmonic, from the vibrations of 8 atoms at and around the reacting bonds, with all the others held.", "warnings": "The optimiser's points go through the program's interface for dynamics, which can warn of a trajectory's energy whenever the search jumps to an unrelated structure. A real change of electronic state at a given structure shows against its single point, and is then listed as a doubt."}, "known_errors": ["Where 17 saddles from the same search were set against experiments, mostly for small molecules on silicon and metals, r²SCAN+rVV10's energy from the gas was off by 0.38 eV on average (70% of their mean size), and too low in 16. Against seven measured activation energies of eliminations from silanes, halodisilanes and germanes in the gas, r²SCAN+rVV10 with zero-point terms was off by 0.18 eV on average (8%), and missed our mark on the changes between like reactions (0.28 eV off, or about 100% of their mean size). On those molecules ωB97M-V (7%) and CCSD(T) (5%) met our marks. The highest step of one atom's removal didn't predict the measured activation energies of eight whole etches of Si and SiO₂, and missed our mark. Three of those, all by halogens or their atoms, had a stage for which no path to a stable product was found, and the other five were off by 0.8 eV on average (about 80%).", "In a random 44 steps with a whole barrier, a harder search from another seed moved that by a mean 0.04 eV (3%), and lowered no highest saddle by over 0.05 eV, but in two it found only a barrier 0.3 or 0.5 eV (5 or 48%) higher. Of eight with a partial or stray path, it lowered one by 1.05 eV (75% of those barriers' mean). Of 11 with no barrier, it gave a saddle in one. ", "Energies are electronic ones, extrapolated to no smearing, with no zero-point, thermal or entropy terms and no spin–orbit coupling. They hold for this slab and coverage, and the slab's size wasn't varied for this case."], "reacting_bonds": {"mechanism_searched": "The reacting Ge atom gains OH, and the Br atom from which it parts gains H.", "site_and_mechanism": "directly", "bonds_to_form": ["Ge46–O73", "Br64–H74"], "bonds_to_break": ["O73–H74", "Ge46–Br64"]}, "outcome": "One saddle was found on the path.", "values": [{"quantity": "barrier", "definition": "The energy of the saddle less that of the path's start.", "eV": {"r²SCAN+rVV10": 1.28, "CCSD(T) on a cluster": 1.47, "HSE06-D3(BJ)": 1.39, "rev-vdW-DF2": 1.24, "RPBE": 1.79, "ωB97M-V": 1.39, "r²SCAN+rVV10 in VASP": 1.27}, "agreement": "The slab's 4 methods with dispersion span 0.15 eV, or 12% of r²SCAN+rVV10's value.", "zero_point_term_to_add_eV": {"r²SCAN+rVV10": -0.03}}, {"quantity": "saddle's energy from the gas", "definition": "The energy of the saddle less that of the reactants apart. It's negative where the saddle lies below the gas's level.", "eV": {"r²SCAN+rVV10": 1.12, "CCSD(T) on a cluster": 1.33, "HSE06-D3(BJ)": 1.25, "rev-vdW-DF2": 1.12, "RPBE": 1.83, "ωB97M-V": 1.25, "r²SCAN+rVV10 in VASP": 1.11}, "agreement": "The slab's 4 methods with dispersion agree on the sign, and span 0.13 eV, or 12% of r²SCAN+rVV10's value. RPBE, without dispersion, has the same sign as r²SCAN+rVV10.", "zero_point_term_to_add_eV": {"r²SCAN+rVV10": 0.01}}, {"quantity": "reverse barrier", "definition": "The energy of the saddle less that of the path's end.", "eV": {"r²SCAN+rVV10": 0.77, "CCSD(T) on a cluster": 0.9, "HSE06-D3(BJ)": 0.76, "rev-vdW-DF2": 0.75, "RPBE": 1.37, "ωB97M-V": 0.81, "r²SCAN+rVV10 in VASP": 0.76}, "agreement": "The slab's 4 methods with dispersion span 0.06 eV, or 8% of r²SCAN+rVV10's value.", "zero_point_term_to_add_eV": {"r²SCAN+rVV10": 0.05}}, {"quantity": "largest rise", "definition": "Each method's own largest rise from one state to a later one, between the reactants and the products, among the states that it calculated. In r²SCAN+rVV10 it's from the path's start to the saddle.", "eV": {"r²SCAN+rVV10": 1.28, "CCSD(T) on a cluster": 1.47, "HSE06-D3(BJ)": 1.39, "rev-vdW-DF2": 1.24, "RPBE": 1.83, "ωB97M-V": 1.39, "r²SCAN+rVV10 in VASP": 1.27}, "agreement": "The slab's 4 methods with dispersion span 0.15 eV, or 12% of r²SCAN+rVV10's value.", "zero_point_term_to_add_eV": {"r²SCAN+rVV10": -0.03}}, {"quantity": "adsorption energy", "definition": "The energy of the path's start less that of the reactants apart. It's negative where the gas binds, before it reacts. Only places near the reacting sites were searched.", "eV": {"r²SCAN+rVV10": -0.16, "CCSD(T) on a cluster": -0.13, "HSE06-D3(BJ)": -0.14, "rev-vdW-DF2": -0.12, "RPBE": 0.04, "ωB97M-V": -0.13, "r²SCAN+rVV10 in VASP": -0.16}, "agreement": "The slab's 4 methods with dispersion agree on the sign, and span 0.04 eV, or 25% of r²SCAN+rVV10's value. RPBE, without dispersion, has the opposite sign to r²SCAN+rVV10.", "zero_point_term_to_add_eV": {"r²SCAN+rVV10": 0.04}}, {"quantity": "reaction energy", "definition": "The energy of the products apart less that of the reactants apart. It's negative where the step releases energy. The surface after was relaxed from this path's end, and may not be in its lowest form.", "eV": {"r²SCAN+rVV10": 0.67, "CCSD(T) on a cluster": 0.73, "HSE06-D3(BJ)": 0.86, "rev-vdW-DF2": 0.66, "RPBE": 0.47, "ωB97M-V": 0.74, "r²SCAN+rVV10 in VASP": 0.67}, "agreement": "The slab's 4 methods with dispersion agree on the sign, and span 0.20 eV, or 30% of r²SCAN+rVV10's value. RPBE, without dispersion, has the same sign as r²SCAN+rVV10.", "zero_point_term_to_add_eV": {"r²SCAN+rVV10": -0.08}}, {"quantity": "reaction energy before anything leaves", "definition": "The energy of the path's end less that of the reactants apart.", "eV": {"r²SCAN+rVV10": 0.35, "CCSD(T) on a cluster": 0.43, "HSE06-D3(BJ)": 0.5, "rev-vdW-DF2": 0.37, "RPBE": 0.45, "ωB97M-V": 0.44, "r²SCAN+rVV10 in VASP": 0.35}, "agreement": "The slab's 4 methods with dispersion agree on the sign, and span 0.15 eV, or 43% of r²SCAN+rVV10's value. RPBE, without dispersion, has the same sign as r²SCAN+rVV10.", "zero_point_term_to_add_eV": {"r²SCAN+rVV10": -0.04}}, {"quantity": "desorption energy of what leaves", "definition": "The energy of the products apart less that of the path's end. It includes the surface's relaxation afterwards, and no barrier to it was searched for.", "eV": {"r²SCAN+rVV10": 0.31, "CCSD(T) on a cluster": 0.3, "HSE06-D3(BJ)": 0.36, "rev-vdW-DF2": 0.29, "RPBE": 0.02, "ωB97M-V": 0.29, "r²SCAN+rVV10 in VASP": 0.32}, "agreement": "The slab's 4 methods with dispersion agree on the sign, and span 0.07 eV, or 23% of r²SCAN+rVV10's value.", "zero_point_term_to_add_eV": {"r²SCAN+rVV10": -0.04}}], "rate_constants": {"about": "log₁₀ of rates in s⁻¹ over one saddle at one site, by harmonic transition-state theory. Each takes its method's energies, and r²SCAN+rVV10's quantum vibrations of the atoms that the zero-point terms cover, with those under 50 cm⁻¹ raised to that. The spread is that of the methods with dispersion. It isn't the whole error, since tunnelling, other paths, anharmonic motion and the other atoms' entropy are left out. None is given where a barrier is too low for the theory, or from a molecule that the method binds by under 3kT. They haven't been checked against measurements, and aren't rates of growth or etching.", "tables": [{"of": "From the gas over the saddle. It's for a free site and an ideal gas at 1 Torr, and holds while adsorbed molecules mostly desorb again. None is given where they would mostly fill the site.", "rates": [{"celsius": 25, "log10_per_second": {"r²SCAN+rVV10": -17.3, "CCSD(T) on a cluster": -20.9, "HSE06-D3(BJ)": -19.6, "rev-vdW-DF2": -17.4, "RPBE": -29.3, "ωB97M-V": -19.5}, "spread_in_decades": 3.6}, {"celsius": 250, "log10_per_second": {"r²SCAN+rVV10": -9.4, "CCSD(T) on a cluster": -11.5, "HSE06-D3(BJ)": -10.7, "rev-vdW-DF2": -9.5, "RPBE": -16.2, "ωB97M-V": -10.7}, "spread_in_decades": 2.1}, {"celsius": 600, "log10_per_second": {"r²SCAN+rVV10": -5.1, "CCSD(T) on a cluster": -6.4, "HSE06-D3(BJ)": -5.9, "rev-vdW-DF2": -5.1, "RPBE": -9.2, "ωB97M-V": -5.9}, "spread_in_decades": 1.3}]}, {"of": "From the path's start over the saddle. The molecule can desorb instead, so this doesn't rank gases by how readily they react.", "rates": [{"celsius": 25, "log10_per_second": {"r²SCAN+rVV10": -10.7, "CCSD(T) on a cluster": -13.9, "HSE06-D3(BJ)": -12.6, "rev-vdW-DF2": -10.1, "RPBE": null, "ωB97M-V": -12.6}, "spread_in_decades": 3.8}]}, {"of": "Backwards from the path's end over the saddle. The molecule can desorb instead, so this doesn't rank gases by how readily they react.", "rates": [{"celsius": 25, "log10_per_second": {"r²SCAN+rVV10": -2.4, "CCSD(T) on a cluster": -4.7, "HSE06-D3(BJ)": -2.3, "rev-vdW-DF2": -2.3, "RPBE": null, "ωB97M-V": -3.1}, "spread_in_decades": 2.4}, {"celsius": 250, "log10_per_second": {"r²SCAN+rVV10": 3.2, "CCSD(T) on a cluster": 1.9, "HSE06-D3(BJ)": 3.3, "rev-vdW-DF2": 3.3, "RPBE": null, "ωB97M-V": 2.8}, "spread_in_decades": 1.4}, {"celsius": 600, "log10_per_second": {"r²SCAN+rVV10": 6.1, "CCSD(T) on a cluster": 5.3, "HSE06-D3(BJ)": 6.2, "rev-vdW-DF2": 6.2, "RPBE": null, "ωB97M-V": 5.9}, "spread_in_decades": 0.9}]}]}, "notes": ["A separate search over sites and conformers found no product of this equation alone that lies more than 0.05 eV below this path's."], "states": {"about": "All of these are r²SCAN+rVV10's, unless a key names another method. An atom's number is its place in the cell, and a bonded neighbour is any atom within about 1.3 times the sum of the covalent radii, which at a saddle can be a mere contact. Energies count from the surface before the step, with any arriving gas far away. An imaginary wavenumber is from DFT's curvature along a direction that the optimiser's model gave, so its size is a lower limit. Stiff vibrations are the harmonic ones above 1300 cm⁻¹, of the atoms around the reacting bonds alone. Bader's charges are left out where their basins were doubtful, and on a slab with covalent bonds between like atoms, where their signs can mislead. Löwdin's are on another scale, and are too positive by the electrons that their orbitals miss, as their mean shows. A slab's gap and edges are those of the whole thin slab at its k-points, surface states and underside included, so they aren't the material's own. Those points omit Γ, so they can overstate even the slab's gap, and serve only to compare states. Where a molecule has no bound empty level, its LUMO is a state of its box. The dipole is the whole cell's, and is positive where its positive end is on top.", "in_order": [{"state": "the surface before the step", "is": "a minimum", "lengths_Å": {"Ge46–Br64": 2.31}, "bonded_neighbours_Å": {"Ge46": "Br64 2.31, Ge39 2.44, Ge40 2.44, Ge37 2.44", "Br64": "Ge46 2.31"}, "loewdin_charges_e": {"Ge46": 0.26, "Br64": -0.14, "mean of all atoms": 0.03}, "gap_eV": {"r²SCAN+rVV10": 1.31, "HSE06-D3(BJ)": 1.69}, "band_edges_from_the_vacuum_eV": {"r²SCAN+rVV10": {"highest_filled": -5.82, "lowest_empty": -4.51}, "HSE06-D3(BJ)": {"highest_filled": -6.05, "lowest_empty": -4.36}}, "dipole_e_Å": -0.87}, {"state": "the arriving gas", "is": "a molecule of H₂O", "lengths_Å": {"O73–H74": 0.96}, "stiff_vibrations_per_cm": [1642, 3811, 3913], "bonded_neighbours_Å": {"O73": "H74 0.96, H75 0.96", "H74": "O73 0.96"}, "loewdin_charges_e": {"O73": -0.73, "H74": 0.43, "mean of all atoms": 0.04}, "homo_lumo_gap_eV": {"r²SCAN+rVV10": 7.22, "HSE06-D3(BJ)": 7.97}}, {"state": "the path's start", "is": "a minimum", "energy_eV": -0.16, "lengths_Å": {"Ge46–O73": 5.37, "Br64–H74": 3.06, "O73–H74": 0.96, "Ge46–Br64": 2.31}, "stiff_vibrations_per_cm": [1636, 3787, 3880], "bonded_neighbours_Å": {"Ge46": "Br64 2.31, Ge40 2.44, Ge39 2.44, Ge37 2.44", "Br64": "Ge46 2.31", "O73": "H74 0.96, H75 0.96", "H74": "O73 0.96"}, "loewdin_charges_e": {"Ge46": 0.26, "Br64": -0.13, "O73": -0.72, "H74": 0.41, "mean of all atoms": 0.03}, "gap_eV": {"r²SCAN+rVV10": 1.31, "HSE06-D3(BJ)": 1.69}, "dipole_e_Å": -1.22}, {"state": "the saddle", "is": "a saddle", "energy_eV": 1.12, "lengths_Å": {"Ge46–O73": 1.89, "Br64–H74": 1.78, "O73–H74": 1.08, "Ge46–Br64": 3.31}, "angles_deg": {"H74–O73–Ge46": 105, "Br64–Ge46–O73": 57, "O73–H74–Br64": 153, "Ge46–Br64–H74": 45}, "imaginary_wavenumber_per_cm": 34, "stiff_vibrations_per_cm": [1359, 1888, 3220], "bonded_neighbours_Å": {"Ge46": "O73 1.89, Ge37 2.42, Ge40 2.44, Ge39 2.44", "Br64": "H74 1.78", "O73": "H75 0.99, H74 1.08, Ge46 1.89", "H74": "O73 1.08, Br64 1.78"}, "loewdin_charges_e": {"Ge46": 0.46, "Br64": -0.46, "O73": -0.58, "H74": 0.32, "mean of all atoms": 0.03}, "gap_eV": {"r²SCAN+rVV10": 1.27, "HSE06-D3(BJ)": 1.67}, "dipole_e_Å": -0.98}, {"state": "the path's end", "is": "a minimum", "energy_eV": 0.35, "lengths_Å": {"Ge46–O73": 1.79, "Br64–H74": 1.44, "O73–H74": 1.88, "Ge46–Br64": 4.99}, "stiff_vibrations_per_cm": [2390, 3705], "bonded_neighbours_Å": {"Ge46": "O73 1.79, Ge37 2.44, Ge40 2.44, Ge39 2.44", "Br64": "H74 1.44", "O73": "H75 0.97, Ge46 1.79", "H74": "Br64 1.44"}, "loewdin_charges_e": {"Ge46": 0.54, "Br64": -0.19, "O73": -0.69, "H74": 0.21, "mean of all atoms": 0.03}, "gap_eV": {"r²SCAN+rVV10": 1.33, "HSE06-D3(BJ)": 1.7}, "dipole_e_Å": -1.1}, {"state": "the surface after the step", "is": "a minimum", "lengths_Å": {"Ge46–O73": 1.78}, "stiff_vibrations_per_cm": [3759], "bonded_neighbours_Å": {"Ge46": "O73 1.78, Ge40 2.44, Ge39 2.44, Ge37 2.44", "O73": "H75 0.97, Ge46 1.78"}, "loewdin_charges_e": {"Ge46": 0.55, "O73": -0.69, "mean of all atoms": 0.03}, "gap_eV": {"r²SCAN+rVV10": 1.33, "HSE06-D3(BJ)": 1.71}, "band_edges_from_the_vacuum_eV": {"r²SCAN+rVV10": {"highest_filled": -5.81, "lowest_empty": -4.48}, "HSE06-D3(BJ)": {"highest_filled": -6.05, "lowest_empty": -4.34}}, "dipole_e_Å": -0.86}, {"state": "the leaving gas", "is": "a molecule of HBr", "lengths_Å": {"Br64–H74": 1.42}, "stiff_vibrations_per_cm": [2637], "bonded_neighbours_Å": {"Br64": "H74 1.42", "H74": "Br64 1.42"}, "loewdin_charges_e": {"Br64": -0.14, "H74": 0.22, "mean of all atoms": 0.04}, "homo_lumo_gap_eV": {"r²SCAN+rVV10": 6.8, "HSE06-D3(BJ)": 7.31}}]}, "structures": {"about": "Positions in Å of the reacting groups and the atoms that hold them, with the vacuum along +z. The minima and saddles are r²SCAN+rVV10's. The slab is periodic in its plane, so two bonded atoms may be printed a cell apart.", "the path's start": "Ge37 2.01 8.08 14.07; Ge39 4.01 4.61 14.06; Ge40 6.01 8.08 14.06; Ge46 4.02 6.92 14.83; Br64 4.02 6.93 17.14; O73 2.16 7.11 19.87; H74 2.03 6.30 19.38; H75 2.08 7.80 19.20", "the saddle": "Ge37 1.94 8.13 13.91; Ge39 4.00 4.61 14.16; Ge40 5.99 8.07 14.19; Ge46 3.89 6.97 14.77; Br64 5.63 6.12 17.45; O73 3.34 7.40 16.52; H74 4.08 6.94 17.16; H75 2.40 7.18 16.77", "the path's end": "Ge37 2.01 8.09 14.02; Ge39 4.00 4.62 14.05; Ge40 6.00 8.07 14.08; Ge46 3.98 6.93 14.85; Br64 5.14 7.02 19.70; O73 3.96 6.98 16.64; H74 4.88 7.04 18.29; H75 3.07 6.83 17.00"}, "run_times": ["r²SCAN+rVV10 relaxation in our DFT code, with the learned potential PET-MAD choosing the steps, 8 runs (72 to 75 atoms): 55 to 387 s each on 16 vCPUs (AMD EPYC, Intel Xeon).", "r²SCAN+rVV10 single point in our DFT code, with a search for lower electronic states, 11 runs (72 to 75 atoms): 94 to 528 s each on 16 vCPUs (AMD EPYC, AMD EPYC 9755, Intel Xeon).", "search for the step's paths with the learned potential PET-MAD and D3(BJ) (75 atoms): 1,390 s on 16 vCPUs (AMD EPYC).", "starts for a second search with the learned potential PET-MAD and D3(BJ) (75 atoms): 246 s on 8 vCPUs (AMD EPYC).", "searches for saddles and their ends with a learned potential, and not DFT (75 atoms): 42 s on one shared H100.", "single points on a second search's paths with the learned potential PET-MAD and D3(BJ) (75 atoms): 77 s on 4 vCPUs (AMD EPYC).", "r²SCAN+rVV10 relaxation of a molecule in our DFT code, with the learned potential PET-MAD choosing the steps, 2 runs (2 to 3 atoms): 9 to 22 s each on 8 vCPUs (AMD EPYC).", "r²SCAN+rVV10 single point of a molecule in our DFT code, with a search for lower electronic states, 2 runs (2 to 3 atoms): 13 to 25 s each on 8 vCPUs (AMD EPYC, AMD EPYC 9755).", "r²SCAN+rVV10 search for saddles and their ends in our DFT code, with the learned potential PET-MAD choosing the steps (75 atoms): 2,163 s on 16 vCPUs (Intel Xeon).", "search for the lowest product with the learned potential PET-MAD and D3(BJ) (75 atoms): 105 s on 16 vCPUs (AMD EPYC).", "first guesses at the step's saddles with the learned potential PET-MAD and D3(BJ) (75 atoms): 239 s on 16 vCPUs (AMD EPYC).", "relaxations with a learned potential, and not DFT (73 atoms): 13 s on one shared H100.", "checks of the proposed structures with the learned potential PET-MAD and D3(BJ) (75 atoms): 22 s on 8 vCPUs (AMD EPYC).", "rev-vdW-DF2 single point of a molecule in our DFT code, with a search for lower electronic states, 2 runs (2 to 3 atoms): 9 to 18 s each on 8 vCPUs (AMD EPYC, AMD EPYC 9755).", "RPBE single point of a molecule in our DFT code, with a search for lower electronic states, 2 runs (2 to 3 atoms): 6 to 9 s each on 8 vCPUs (AMD EPYC, AMD EPYC 9755).", "HSE06-D3(BJ) single point of a molecule in our DFT code, with a search for lower electronic states, 2 runs (2 to 3 atoms): 11 to 18 s each on 8 vCPUs (AMD EPYC, AMD EPYC 9755).", "ωB97M-V single point of a molecule in our DFT code, with a search for lower electronic states, 2 runs (2 to 3 atoms): 30 to 48 s each on 8 vCPUs (AMD EPYC, AMD EPYC 9755).", "rev-vdW-DF2 single point in our DFT code, with a search for lower electronic states (72 atoms): 215 s on 16 vCPUs (Intel Xeon).", "RPBE single point in our DFT code, with a search for lower electronic states (72 atoms): 76 s on 16 vCPUs (AMD EPYC).", "HSE06-D3(BJ) single point in our DFT code, with a search for lower electronic states (72 atoms): 660 s on 16 vCPUs (AMD EPYC).", "ωB97M-V single point in our DFT code, with a search for lower electronic states (72 atoms): 2,344 s on 16 vCPUs (AMD EPYC).", "rev-vdW-DF2 single points on 4 structures in our DFT code, with a search for lower electronic states (75 atoms): 698 s on 16 vCPUs (AMD EPYC 9755).", "RPBE single points on 4 structures in our DFT code, with a search for lower electronic states (75 atoms): 412 s on 16 vCPUs (Intel Xeon).", "HSE06-D3(BJ) single points on 4 structures in our DFT code, with a search for lower electronic states (75 atoms): 3,791 s on 16 vCPUs (Intel Xeon).", "ωB97M-V single points on 4 structures in our DFT code, with a search for lower electronic states (75 atoms): 13,050 s on 16 vCPUs (Intel Xeon).", "r²SCAN+rVV10 force constants by finite differences in our DFT code, 5 runs (72 to 75 atoms): 412 to 1,394 s each on 16 vCPUs (AMD EPYC 9755, Intel Xeon, Intel Xeon 6975P-C).", "r²SCAN+rVV10 force constants by finite differences in our DFT code, 2 runs (2 to 3 atoms): 32 to 44 s each on 8 vCPUs (AMD EPYC, AMD EPYC 9755).", "single points of a molecule or a capped cluster in HSE06-D3(BJ), ωB97M-V, r²SCAN+rVV10, in a triple-zeta basis, in our DFT code, 7 runs (2 to 17 atoms): 2 to 60 s each on 8 vCPUs (AMD EPYC, Intel Xeon).", "CCSD(T) of a molecule or a capped cluster in a triple-zeta basis, with MP2 in a quadruple-zeta one, in our DFT code, 2 runs (14 to 15 atoms): 45 to 58 s each on 16 vCPUs (AMD EPYC).", "CCSD(T) of a molecule or a capped cluster in a triple-zeta basis, with MP2 in a quadruple-zeta one, in our DFT code, 2 runs (2 to 3 atoms): 3 to 10 s each on 8 vCPUs (AMD EPYC, Intel Xeon).", "CCSD(T) of a molecule or a capped cluster in a triple-zeta basis, with MP2 in a quadruple-zeta one, in our DFT code, 3 runs (17 atoms): 49 to 54 s each on 32 vCPUs (AMD EPYC)."]}